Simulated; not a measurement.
{"formula": "IrAs2", "space_group": "P2_1/c", "property": "electronic permittivity and Born charges", "method": {"name": "HSE06 perturbation theory, with the ions held, on the structure from r²SCAN", "program": "dft", "known_error": "In our tests of HSE06 on 19 crystals without moments, the electronic permittivity was typically 2% from the measured one, and at worst 35% too low."}, "notes": ["Those differ slightly, which adds to the error of any difference between the runs, and can by itself fail a check.", "The indices and the reflectance, at normal incidence, hold well below the gap and above the vibrations, and the polarisability is by Clausius and Mossotti's relation. A single permittivity is a mean over directions, and the single index and the reflectance follow from the mean electronic permittivity. The principal indices are listed lowest first, and the birefringence is their spread.", "Tensors have x along a and y in the plane of a and b, and a Born tensor is that of the atom at its site's listed position, with a row for each direction of the field. An element's sites are numbered in the structure's order.", "The structure's stability wasn't tested in HSE06.", "The values leave out spin–orbit coupling."], "caution": "Some of these results are doubtful; see the notes after them.", "structure": {"cell": {"a": 6.09, "b": 6.097, "c": 6.189, "beta": 112.89}, "sites": [["Ir", "4e", 0.2275, 0.0004, 0.2085], ["As", "4e", 0.1616, 0.1291, 0.8161], ["As", "4e", 0.3456, 0.6256, 0.1265]], "relaxed_in": "r²SCAN", "starting_structure": "a measured one from the Crystallography Open Database"}, "values": {"electronic_permittivity": 16.5, "refractive_index": 4.07, "principal_refractive_indices": [3.997, 4.033, 4.164], "birefringence": 0.168, "reflectance_below_the_gap": 0.366, "electronic_polarisability_Å3_per_formula_unit": 10.6, "electronic_permittivity_tensor": [[16.0, 0, -0.1], [0, 17.3, 0], [-0.1, 0, 16.3]], "born_charges_e": [{"site": "Ir", "mean": -5.05, "tensor": [[-5.2, -0.44, -0.35], [-0.63, -4.47, 0.41], [-0.02, 0.21, -5.48]]}, {"site": "As1", "mean": 2.66, "tensor": [[2.95, -0.23, -0.14], [-0.12, 2.33, 0.08], [0.16, -0.01, 2.71]]}, {"site": "As2", "mean": 2.39, "tensor": [[2.25, 0.34, 0.49], [0.45, 2.14, -0.43], [-0.14, -0.17, 2.78]]}]}, "ground_state": {"method": "r²SCAN", "program": "dft", "energy_above_hull_meV_per_atom": 0, "magnetic_order": "none"}, "notes_on_the_results": {"notes": ["The field's k-mesh was a little too coarse. So HSE06's response is corrected by two thirds of the change that r²SCAN shows from that mesh to a converged one, since HSE06's electronic permittivity changed by about that share in our tests. Uncorrected, the mean electronic permittivity is 16.30.", "Where the gap without exact exchange is narrow or closed, as it is here, HSE06's electronic permittivity can be far off.", "The remaining notes are on the crystal's structure and ground state.", "At its size, the gap in r²SCAN is typically 20 to 40% too narrow, by our tests, and can be under half the real one."]}, "run_times": {"this_property": ["HSE06 single point (12 atoms, 40 k-points): 15 s on 16 vCPUs (AMD EPYC).", "HSE06 DFPT permittivity and Born charges with their ground state (12 atoms, 40 k-points): 23 min on 16 vCPUs (AMD EPYC).", "HSE06 DFPT permittivity and Born charges with their ground state (12 atoms, 144 k-points): 48 min on 32 vCPUs (AMD EPYC).", "r²SCAN DFPT permittivity and Born charges with their ground state, 2 runs (12 atoms): 1.9 min (40 k-points) and 5.4 min (144 k-points) on 16 vCPUs (AMD EPYC).", "r²SCAN DFPT permittivity and Born charges with their ground state (12 atoms, 5×5×5 k-mesh, 8×8×8 k-mesh for the density and further k-points of its own for the field's response): 3.7 min on 16 vCPUs (AMD EPYC).", "Together these used 34 vCPU-hours."]}}